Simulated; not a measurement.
{"formula": "CaV2O6", "space_group": "C2/m", "property": "core-level binding energy in X-ray photoemission", "of": {"line": "Ca 2p3/2"}, "method": {"name": "HSE06 without the valence electrons' spin–orbit coupling, with a core electron taken out of one atom in a supercell of 54 atoms, and the valence electrons relaxed (ΔSCF)", "program": "dft", "known_error": "In our tests without moments, this calculation in HSE06 missed 25 measured lines of B to Ti by 0.45 eV on average, mostly on the low side."}, "notes": ["The hole leaves the supercell charged. The DFT code adds 0.61 eV for its periodic images, with the electrons' permittivity of 3.3 to 4.3 that it gives in r²SCAN.", "Counted from the valence band's top, an energy tells as much of that top as of the atom's charge, and a spectrum that is counted from the Fermi level would lie higher.", "The energies are the calculation's own, with no measured line to set their scale. In the supercell, the DFT code's search for a lower state of the electrons was off. Satellites, vibrations and surfaces are left out.", "The remaining notes are on the crystal's structure and ground state.", "In our tests on thirteen oxides of pentavalent V, the gap in r²SCAN was from 13% narrower than the measured one to 30% wider, and more often wider."], "caution": "The crystal's structure or ground state is in some doubt; see the notes after the results.", "values": {"binding_energy_from_the_valence_band_top_eV": 342.5, "counted_from": "the valence band's top"}, "structure": {"cell": {"a": 10.114, "b": 3.636, "c": 7.131, "beta": 103.5}, "sites": [["Ca", "2a", 0, 0, 0], ["V", "4i", 0.2362, 0, 0.6712], ["O", "4i", 0.0902, 0, 0.7284], ["O", "4i", 0.246, 0, 0.3964], ["O", "4i", 0.3601, 0, 0.874]], "relaxed_in": "r²SCAN", "starting_structure": "a calculated one from the Materials Project"}, "ground_state": {"method": "r²SCAN", "program": "dft", "energy_above_hull_meV_per_atom": 0, "magnetic_order": "none"}, "notes_on_the_results": {"notes": ["The same calculation in plain r²SCAN gives 345.76 eV. Part of that difference is the core's own, and alike in all of the element's crystals.", "The remaining notes are on the crystal's structure and ground state.", "Only estimates put some other structures of this formula higher, so one may still be lower. They rest partly on stored DFT results in the DFT code's r²SCAN and the DFT code's r²SCAN+rVV10, shifted by a fit to the scale of the DFT code's r²SCAN, and partly on a structure that a learned potential relaxed, and DFT didn't."]}, "run_times": {"this_property": ["HSE06 single point (9 atoms, 60 k-points): 11 s on 16 vCPUs (AMD EPYC).", "r²SCAN DFPT permittivity and Born charges with their ground state (9 atoms, 100 k-points, 100-point k-mesh for the density and further k-points of its own for the field's response): 9 s on 16 vCPUs (AMD EPYC).", "pydefect, image-charge correction: 2 s on 4 vCPUs (AMD EPYC).", "HSE06 ΔSCF core-level binding energy from a ground state and a spin-polarised core-hole run (54 atoms, 9 k-points): 18 min on 16 vCPUs (AMD EPYC).", "r²SCAN single point (9 atoms, 54 k-points): 8 s on 4 vCPUs (AMD EPYC).", "r²SCAN ΔSCF core-level binding energy from a ground state and a spin-polarised core-hole run (54 atoms, 9 k-points): 35 s on 16 vCPUs (AMD EPYC).", "Together these used 5.0 vCPU-hours."]}}